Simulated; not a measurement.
{"property": "hyperfine couplings of a paramagnetic defect, as ESR and ENDOR would see them", "host": "wurtzite AlN", "formula": "AlN", "defect": "Li on a site of Al next to Li on a site of Al", "symbol": "Li_Al–Li_Al", "charge": -1, "spin_S": "1/2", "method": "Every coupling is calculated by DFT, and not measured, in the plane-wave PAW program VASP 6.6.1 (a patched build), with the tensors as in Szász, Hornos, Marsman and Gali (Phys. Rev. B 88, 075202). Each is under its method's name: the screened hybrid HSE06; DD-PBE0, an unscreened hybrid with a share of 1/ε∞ = 0.236 of exact exchange (with ε∞ from r²SCAN in our DFT code); the meta-GGA r²SCAN; or the GGA PBEsol. With less exact exchange a trapped carrier tends to spread further. The cell has 160 sites, on r²SCAN's lattice from our DFT code, with the Γ point alone, a cutoff of 435 eV and the PAW files Al_GW, Li_sv_GW and N. The starting structure and the spin came from an earlier search over sites, shapes and spins, in r²SCAN and HSE06 in our DFT code. HSE06 relaxed it at that spin, aiming at forces under 0.05 eV/Å. Each method was then made self-consistent at that one structure and spin, from HSE06's orbitals. To show the one k-point's error, which is probably smaller in the hybrids, PBEsol was also run on a 2×2×2 Monkhorst–Pack mesh. The contact term includes VASP's perturbative term for the core's polarisation at N, which VASP finds with a GGA's potential in every method. It leaves out the frozen core's polarisation at Al. The calculation is scalar-relativistic, with no spin–orbit coupling, and so has no g shift and no orbital term. It has no vibrations either. Nuclear spins, moments and abundances are from EasySpin's table, after Stone (IAEA INDC(NDS)-0658 and 0650).", "lab_check": "For nuclei other than transition-metal guests' own, the method passed its check against 73 measured couplings of 45 centres: HSE06's median error in a coupling's size was 7%, with 65 within 30%. DD-PBE0's was 7%, r²SCAN's 10% and PBEsol's 19%. HSE06's median error in 16 measured quadrupole couplings' sizes was 8%, and 58 of 71 centres had the point group of their source's model. Signs weren't checked, and many of the measured values were read from abstracts or from others' tables. Another 8 measured centres have no finished calculation.", "known_error": "In tests in HSE06 on a few centres, the largest coupling of the atom with the most spin changed by up to 7% in a cell twice as large (5 centres, in SiC, AlN, Si₃N₄ and HfO₂), by up to 3% with a higher cutoff and finer grids (9 centres), and by under 1% when relaxed further (10). In the first two of those tests, weaker couplings changed by up to 11% and 6%. All of those were at the Γ point. For five more centres in smaller cells of InGaZnO₄, In₂O₃ and ZnO, three of them at a mean-value point, the higher cutoff and finer grids changed none by over 4%. In narrower gaps the spin reaches further, and the errors are larger: for Se⁺ in Si, in PBEsol, 512 sites on a mesh changed the nearest Si's coupling by about 20%, and a weaker one by over a factor of two. Each PAW file was tested on a few small radicals or free ions, against all-electron X2C in PySCF in the same functional, with the coupling's operator by our own code. Each isotope below has VASP's error in a for the worst test with s-like spin, and for the worst with pure p or d spin, whose a comes from polarisation alone, where there was such a test. Those errors are percentages of the all-electron HSE06 value, and a positive one lies on the side away from zero. With p or d spin, much of r²SCAN's and PBEsol's difference from HSE06 in a is this error in the core's treatment, so b and the atoms' spins compare the functionals more fairly. The field gradients weren't tested in that way. Quadrupole couplings of B, Zn, Ga, Ge and In may be somewhat off. Searching 61 defects again, with three times the random moves, found a lower state at 7 of their 183 stable charges (4%).", "definitions": "Couplings are for H = S·A·I, with the state's whole spin S, and include the sign of the isotope's magnetic moment. The isotropic part a is the contact term. The axial part b is half of the dipolar principal value of largest size, so an axial tensor has a + 2b along its axis and a − b across it. At g = 2, 28.0 MHz splits a line by 1 mT. Vzz is the electric field gradient's principal value of largest size, and η is |Vxx − Vyy|/|Vzz|. In the methods other than HSE06, b and Vzz are from the principal values whose axes lie nearest to HSE06's. An atom's spin is the net spin, in electrons, of all the space that is nearer to it than to any other atom, so a vacancy's is shared among its neighbours. The parts by angular momentum are those within its PAW sphere, which misses much of a diffuse orbital and can take in some of a neighbour's. Places are in Å from the defect's middle. They and the axes are in the Cartesian frame of the primitive cell below. A small v is a vacancy.", "notes": ["Another state, with S = 3/2, was relaxed too, and in HSE06 lies 0.09 eV above this one, which is too close to tell which is the ground state.", "The quadrupole coupling of Al may be somewhat too small, through its PAW file.", "The quadrupole coupling of Li may be somewhat too large. "], "structure_in_HSE06": {"in_words": "One Li lies 0.38 Å from a 4-fold site of Al, with 4 N at 1.88 to 2.03 Å. One Li lies on a 4-fold site of Al, with 3 N at 1.93 to 1.96 Å. Those two atoms are 3.18 Å apart. Of the host's other atoms, these have drawn together: N–N from 3.11 to 1.40 Å. Of the host's other atoms, these have drawn apart: Al–N from 1.89 to 3.09 Å.", "atoms_as_element_x_y_z_spin": ["Li -0.72 -1.42 0.05 0.04", "Li 0.72 1.42 -0.05 0.00", "N 0.68 -2.34 -0.81 0.00", "N -1.01 -1.36 1.92 0.00", "N 2.16 0.36 -0.77 0.00", "N 0.52 3.21 -0.77 0.00", "N -1.77 -0.16 -1.01 0.44", "N 0.51 1.33 1.90 0.00", "N -2.46 -1.38 -1.00 0.38"]}, "spin_on_all_atoms_by_element": {"HSE06": {"Al": 0.04, "Li": 0.05, "N": 0.91}, "DD-PBE0": {"Al": 0.04, "Li": 0.05, "N": 0.91}, "r²SCAN": {"Al": 0.04, "Li": 0.05, "N": 0.91}, "PBEsol": {"Al": 0.06, "Li": 0.06, "N": 0.88}, "PBEsol on the mesh": {"Al": 0.07, "Li": 0.06, "N": 0.88}}, "isotopes": {"⁷Li": {"I": "3/2", "γ/2π_MHz/T": 16.548, "Q_barn": -0.04, "natural_abundance_percent": 92.41, "tests_on_radicals": {"with s-like spin": {"all_electron_a_in_HSE06_MHz": 385, "VASP's_error_percent": {"HSE06": -5, "r²SCAN": -7, "PBEsol": -4}}}}, "¹⁴N": {"I": "1", "γ/2π_MHz/T": 3.078, "Q_barn": 0.02044, "natural_abundance_percent": 99.632, "tests_on_radicals": {"with s-like spin": {"all_electron_a_in_HSE06_MHz": 127, "VASP's_error_percent": {"HSE06": 2, "r²SCAN": 13, "PBEsol": 5}}, "with pure p spin": {"all_electron_a_in_HSE06_MHz": 26.2, "VASP's_error_percent": {"HSE06": 6, "r²SCAN": 67, "PBEsol": 22}}, "VASP's_error_in_b_in_HSE06_percent": 3}}, "²⁷Al": {"I": "5/2", "γ/2π_MHz/T": 11.103, "Q_barn": 0.1466, "natural_abundance_percent": 100.0, "tests_on_radicals": {"with s-like spin": {"all_electron_a_in_HSE06_MHz": 640, "VASP's_error_percent": {"HSE06": -1, "r²SCAN": -5, "PBEsol": 0}}, "with pure p spin": {"all_electron_a_in_HSE06_MHz": -118, "VASP's_error_percent": {"HSE06": 4, "r²SCAN": 11, "PBEsol": -4}}, "VASP's_error_in_b_in_HSE06_percent": 0}}}, "about_the_shells": "No symmetry was imposed on the runs. The approximate point group has those of the crystal's operations that keep the nearby atoms within 0.07 Å (0.2 Å in a flexible network, if its bonds match), and the main spins and their couplings within 15%, in HSE06 or on a mesh if one was run. Spins and tensors are averaged over it, since the supercell and its k-point often have less symmetry than the defect. Where they split like nuclei by more than that, the group found is too low. A shell is the nuclei of one element that lie about as far from the defect's middle and whose principal values match within about 5% of the largest, by symmetry or by chance. Its values are their mean, and its place, neighbours and axis are those of one of them. Only the defect's own atoms, those with the most spin and the most strongly coupled are given, and none that lies nearly as close to the defect's image in the next cell. The values are for one frozen structure, whose spin can be gathered on fewer atoms than ESR finds. A real centre that hops or tunnels between like distortions shows their average, and one on another of the host's sites may differ.", "approximate_point_group": "C1", "shells": [{"nucleus": "⁷Li", "count": 1, "role": "the defect's own", "place_Å": "-0.72 -1.42 0.05", "from_the_nearest_atom_with_the_most_spin_Å": 1.95, "neighbours": "4 N at 1.88 to 2.03 Å", "spin_on_each_atom": {"HSE06": 0.044, "DD-PBE0": 0.045, "r²SCAN": 0.043, "PBEsol": 0.049, "PBEsol on the mesh": 0.05}, "spin_in_its_sphere_in_HSE06": {"p": 0.004}, "isotropic_a_MHz": {"HSE06": -5.15, "DD-PBE0": -4.95, "PBEsol": -1.81, "PBEsol on the mesh": -2.18}, "axial_b_MHz": {"HSE06": -2.45, "DD-PBE0": -2.44, "r²SCAN": -2.42, "PBEsol": -2.32, "PBEsol on the mesh": -2.33}, "principal_values_in_HSE06_MHz": [-10.1, -4.68, -0.73], "quadrupole_coupling_eQVzz/h_MHz": {"HSE06": 0.39, "DD-PBE0": 0.39, "r²SCAN": 0.39, "PBEsol": 0.37, "PBEsol on the mesh": 0.37}, "η_in_HSE06": 0.8}, {"nucleus": "⁷Li", "count": 1, "role": "the defect's own", "place_Å": "0.72 1.42 -0.05", "from_the_nearest_atom_with_the_most_spin_Å": 3.1, "neighbours": "3 N at 1.93 to 1.96 Å", "spin_on_each_atom": {"HSE06": 0.004, "DD-PBE0": 0.004, "r²SCAN": 0.004, "PBEsol": 0.005, "PBEsol on the mesh": 0.006}, "isotropic_a_MHz": {"HSE06": -0.53, "DD-PBE0": -0.53, "PBEsol": -0.22, "PBEsol on the mesh": -0.22}, "axial_b_MHz": {"HSE06": 0.74, "DD-PBE0": 0.74, "r²SCAN": 0.71, "PBEsol": 0.69, "PBEsol on the mesh": 0.7}, "principal_values_in_HSE06_MHz": [-1.28, -1.26, 0.96], "axis_of_b_in_HSE06": "0.78 0.58 0.25", "quadrupole_coupling_eQVzz/h_MHz": {"HSE06": -0.46, "DD-PBE0": -0.46, "r²SCAN": -0.47, "PBEsol": -0.44, "PBEsol on the mesh": -0.44}, "η_in_HSE06": 0.14}, {"nucleus": "¹⁴N", "count": 1, "role": "the one with the most spin in HSE06", "place_Å": "-1.77 -0.16 -1.01", "neighbours": "1 N at 1.40 Å, 1 Li at 1.95 Å and 2 Al at 1.95 Å", "spin_on_each_atom": {"HSE06": 0.439, "DD-PBE0": 0.438, "r²SCAN": 0.431, "PBEsol": 0.398, "PBEsol on the mesh": 0.397}, "spin_in_its_sphere_in_HSE06": {"s": 0.012, "p": 0.3}, "isotropic_a_MHz": {"HSE06": 19.6, "DD-PBE0": 18.9, "r²SCAN": 29.7, "PBEsol": 10.8, "PBEsol on the mesh": 10.6}, "core's_part_of_a_in_HSE06_MHz": -23.0, "axial_b_MHz": {"HSE06": 23.5, "DD-PBE0": 23.4, "r²SCAN": 23.4, "PBEsol": 20.7, "PBEsol on the mesh": 20.7}, "principal_values_in_HSE06_MHz": [66.6, -4.37, -3.54], "axis_of_b_in_HSE06": "0.70 -0.34 0.63", "quadrupole_coupling_eQVzz/h_MHz": {"HSE06": -4.37, "DD-PBE0": -4.37, "r²SCAN": -4.42, "PBEsol": -4.1, "PBEsol on the mesh": -4.09}, "η_in_HSE06": 0.82}, {"nucleus": "¹⁴N", "count": 1, "place_Å": "-2.46 -1.38 -1.00", "from_the_nearest_atom_with_the_most_spin_Å": 1.4, "neighbours": "1 N at 1.40 Å, 2 Al at 1.93 to 1.94 Å and 1 Li at 2.03 Å", "spin_on_each_atom": {"HSE06": 0.381, "DD-PBE0": 0.38, "r²SCAN": 0.373, "PBEsol": 0.353, "PBEsol on the mesh": 0.355}, "spin_in_its_sphere_in_HSE06": {"s": 0.01, "p": 0.249}, "isotropic_a_MHz": {"HSE06": 15.5, "DD-PBE0": 15.0, "r²SCAN": 24.2, "PBEsol": 8.26, "PBEsol on the mesh": 8.32}, "core's_part_of_a_in_HSE06_MHz": -19.3, "axial_b_MHz": {"HSE06": 19.9, "DD-PBE0": 19.8, "r²SCAN": 19.6, "PBEsol": 17.8, "PBEsol on the mesh": 17.8}, "principal_values_in_HSE06_MHz": [55.2, -4.58, -4.06], "axis_of_b_in_HSE06": "0.67 -0.37 0.64", "quadrupole_coupling_eQVzz/h_MHz": {"HSE06": -4.17, "DD-PBE0": -4.17, "r²SCAN": -4.23, "PBEsol": -4.0, "PBEsol on the mesh": -4.0}, "η_in_HSE06": 0.9}, {"nucleus": "²⁷Al", "count": 1, "place_Å": "-1.06 0.34 -2.76", "from_the_nearest_atom_with_the_most_spin_Å": 1.95, "neighbours": "4 N at 1.85 to 1.95 Å", "spin_on_each_atom": {"HSE06": 0.003, "DD-PBE0": 0.003, "r²SCAN": 0.002, "PBEsol": 0.005, "PBEsol on the mesh": 0.005}, "spin_in_its_sphere_in_HSE06": {"s": -0.001, "d": 0.003}, "isotropic_a_MHz": {"HSE06": -9.01, "DD-PBE0": -8.82, "r²SCAN": -10.6, "PBEsol": -7.3, "PBEsol on the mesh": -7.23}, "axial_b_MHz": {"HSE06": 1.94, "DD-PBE0": 1.95, "r²SCAN": 1.78, "PBEsol": 1.74, "PBEsol on the mesh": 1.8}, "principal_values_in_HSE06_MHz": [-11.3, -10.6, -5.12], "axis_of_b_in_HSE06": "-0.58 -0.30 0.75", "quadrupole_coupling_eQVzz/h_MHz": {"HSE06": 11.5, "DD-PBE0": 11.5, "r²SCAN": 11.0, "PBEsol": 11.0, "PBEsol on the mesh": 11.1}, "η_in_HSE06": 0.23}, {"nucleus": "²⁷Al", "count": 1, "place_Å": "-2.72 1.30 -0.13", "from_the_nearest_atom_with_the_most_spin_Å": 1.95, "neighbours": "4 N at 1.86 to 1.95 Å", "spin_on_each_atom": {"HSE06": 0.006, "DD-PBE0": 0.006, "r²SCAN": 0.005, "PBEsol": 0.007, "PBEsol on the mesh": 0.008}, "spin_in_its_sphere_in_HSE06": {"s": -0.001, "d": 0.003}, "isotropic_a_MHz": {"HSE06": -8.58, "DD-PBE0": -8.41, "r²SCAN": -10.4, "PBEsol": -6.53, "PBEsol on the mesh": -6.66}, "axial_b_MHz": {"HSE06": 1.73, "DD-PBE0": 1.73, "r²SCAN": 1.59, "PBEsol": 1.59, "PBEsol on the mesh": 1.59}, "principal_values_in_HSE06_MHz": [-10.9, -9.73, -5.12], "axis_of_b_in_HSE06": "-0.29 0.58 0.77", "quadrupole_coupling_eQVzz/h_MHz": {"HSE06": 8.13, "DD-PBE0": 8.13, "r²SCAN": 7.73, "PBEsol": 7.74, "PBEsol on the mesh": 7.76}, "η_in_HSE06": 0.64}, {"nucleus": "¹⁴N", "count": 1, "place_Å": "-2.60 1.32 -3.26", "from_the_nearest_atom_with_the_most_spin_Å": 2.83, "neighbours": "4 Al at 1.89 to 1.90 Å", "spin_on_each_atom": {"HSE06": 0.026, "DD-PBE0": 0.026, "r²SCAN": 0.029, "PBEsol": 0.033, "PBEsol on the mesh": 0.033}, "spin_in_its_sphere_in_HSE06": {"s": 0.002, "p": 0.018}, "isotropic_a_MHz": {"HSE06": 5.48, "DD-PBE0": 5.47, "r²SCAN": 6.29, "PBEsol": 5.29, "PBEsol on the mesh": 5.32}, "core's_part_of_a_in_HSE06_MHz": -1.26, "axial_b_MHz": {"HSE06": 1.47, "DD-PBE0": 1.47, "r²SCAN": 1.67, "PBEsol": 1.72, "PBEsol on the mesh": 1.73}, "principal_values_in_HSE06_MHz": [8.41, 4.02, 4.0], "axis_of_b_in_HSE06": "0.31 -0.51 0.80", "quadrupole_coupling_eQVzz/h_MHz": {"HSE06": 0.16, "DD-PBE0": 0.16, "r²SCAN": 0.14, "PBEsol": 0.12, "PBEsol on the mesh": 0.12}, "η_in_HSE06": 0.6}, {"nucleus": "¹⁴N", "count": 1, "place_Å": "-4.14 -1.33 -3.28", "from_the_nearest_atom_with_the_most_spin_Å": 3.48, "neighbours": "4 Al at 1.88 to 1.90 Å", "spin_on_each_atom": {"HSE06": 0.022, "DD-PBE0": 0.022, "r²SCAN": 0.025, "PBEsol": 0.029, "PBEsol on the mesh": 0.03}, "spin_in_its_sphere_in_HSE06": {"s": 0.002, "p": 0.016}, "isotropic_a_MHz": {"HSE06": 4.88, "DD-PBE0": 4.87, "r²SCAN": 5.63, "PBEsol": 4.79, "PBEsol on the mesh": 4.99}, "core's_part_of_a_in_HSE06_MHz": -1.08, "axial_b_MHz": {"HSE06": 1.27, "DD-PBE0": 1.28, "r²SCAN": 1.46, "PBEsol": 1.54, "PBEsol on the mesh": 1.56}, "principal_values_in_HSE06_MHz": [7.42, 3.61, 3.59], "axis_of_b_in_HSE06": "0.57 -0.07 0.82", "quadrupole_coupling_eQVzz/h_MHz": {"HSE06": 0.2, "DD-PBE0": 0.2, "r²SCAN": 0.19, "PBEsol": 0.15, "PBEsol on the mesh": 0.15}, "η_in_HSE06": 0.56}], "agreement_between_methods": {"about": "Each is against HSE06. The overlap is 1 − Σ|s − s′|/Σ(|s| + |s′|) over all atoms, and is 1 where their spins are the same. The counts and the mean are over the shells above that have a principal value of 5 MHz or more in HSE06, and the mean is of the changes' sizes, in the principal value whose axis lies nearest to that of HSE06's largest. DD-PBE0 has nearly HSE06's share of exact exchange in this host, so their agreement is little test.", "DD-PBE0": {"overlap_of_the_atoms'_spins": 1.0, "shells_with_the_same_sign_of_a": "7 of 7", "same_strongest_shell": true, "mean_change_in_the_largest_principal_value_percent": 1}, "r²SCAN": {"overlap_of_the_atoms'_spins": 0.98, "shells_with_the_same_sign_of_a": "6 of 6", "same_strongest_shell": true, "mean_change_in_the_largest_principal_value_percent": 15}, "PBEsol": {"overlap_of_the_atoms'_spins": 0.93, "shells_with_the_same_sign_of_a": "7 of 7", "same_strongest_shell": true, "mean_change_in_the_largest_principal_value_percent": 18}}, "host_crystal": {"space_group": "P6_3mc", "primitive_cell_Å": ["3.1071 0.0000 0.0000", "-1.5536 2.6908 0.0000", "0.0000 0.0000 4.9789"], "supercell_matrix": [[-4, 0, 0], [1, -2, 2], [2, 5, 0]], "nearest_image_Å": 12.4}, "run_times": ["a rough start in PBEsol or PBEsol+U, an HSE06 relaxation, and the couplings in HSE06 and then in the three other methods, and in PBEsol on a mesh, in VASP (160 atoms): 3,112 s on 16 vCPUs (AMD EPYC).", "a rough start in PBEsol or PBEsol+U and an HSE06 relaxation of the other state, in VASP (160 atoms): 1,392 s on 16 vCPUs (AMD EPYC)."]}